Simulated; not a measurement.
{"formula": "SrSnO3", "space_group": "I4/mcm", "property": "spin–orbit splittings at the band edges", "method": {"name": "r²SCAN with spin–orbit coupling", "program": "dft", "known_error": "In our tests on 11 semiconductors with no atom heavier than tellurium, r²SCAN's split-off energies were typically 5% under the measured ones (in Carrier and Wei, arXiv:cond-mat/0403409), while its gaps are usually too narrow, and its spin splittings have had only one test against measurement (Sakano et al., arXiv:1205.3005)."}, "notes": ["The bands, and so the gap, were made self-consistent with spin–orbit coupling, with no atom moved.", "The crystal has an inversion, which with time reversal keeps every level twofold, so no band's spins are split.", "Coordinates of k are in the reciprocal axes of the conventional cell.", "The remaining notes are on the crystal's structure and ground state.", "A real form can lie above another if it is made at high pressure or temperature. DFT can also misrank two forms, as r²SCAN puts rutile above anatase, and hcp Co above bcc.", "The gap in r²SCAN is typically 20 to 30% too narrow, by our tests."], "values": {"r²SCAN_gap_without_the_coupling_eV": 2.55, "r²SCAN_gap_with_the_coupling_eV": 2.56, "valence_top_at": "near k = (0.3, 0.3, 0)", "conduction_bottom_at": "Γ", "valence_spin_splitting_meV": 0, "valence_spin_splitting_coefficient_α_eV_Å": 0, "conduction_spin_splitting_meV": 0, "conduction_spin_splitting_coefficient_α_eV_Å": 0}, "measured": ["Measured on SrSnO3 (Pnma): band gap 4.0 eV (approximate value).", "Measured on SrSnO3 (orthorhombic perovskite, Pnma): band gap 4.27 eV (indirect).", "Measured on SrSnO3 (Pnma): band gap 4.1 eV."], "structure": {"cell": {"a": 5.675, "c": 8.225}, "sites": [["Sr", "4b", 0, 0.5, 0.25], ["Sn", "4c", 0, 0, 0], ["O", "4a", 0, 0, 0.25], ["O", "8h", 0.1978, 0.6978, 0]], "relaxed_in": "r²SCAN", "starting_structure": "a calculated one from the Materials Project"}, "ground_state": {"method": "r²SCAN", "program": "dft", "energy_above_hull_meV_per_atom": 7, "magnetic_order": "none"}, "notes_on_the_results": {"notes": ["Without the coupling, neither edge is a threefold level that lies clear of the other bands, so no split-off energy is given.", "The remaining notes are on the crystal's structure and ground state.", "The crystal lies 7 meV per atom above another structure of this formula, a measured one (COD 9014162) in space group Pnma."]}, "run_times": {"this_property": ["r²SCAN+SOC single point with band energies (10 atoms, 75 k-points, with a search for the band edges): 36 s on 16 vCPUs (Intel Xeon)."]}}